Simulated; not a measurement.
{"formula": "ScTi3N4", "space_group": "Cmmm", "property": "orbital make-up of the electronic states", "method": {"name": "r²SCAN, with Löwdin's projections of the states", "program": "our DFT code", "known_error": "In our tests on 61 crystals, our DFT code and VASP agreed within 0.05 eV on a centre and 1 point on a share nine times in ten, but another choice of orbitals often changes a share by 10 to 60% of itself, and typically moves a centre by 0.1 eV, or by 0.3 for an early metal's d and 0.7 for a metal's p."}, "notes": ["Our DFT code projects the states on free atoms' orbitals, made orthogonal by Löwdin's method, and our own script averages over energy, so counts and shares are approximate.", "A shell's centre is the mean energy of the middle 80% of its filled states, over all its element's atoms, and its marks are the means around their 10% and 90% points. Its count includes its share of the bonds, so a formally empty shell has one too.", "What a shell has below the lowest energy that is counted, as in the 2s bands of N, O and F, is left out, so its count can be short.", "Energies are from the Fermi level, and states are counted down to −12 eV. A shell may have gaps between its marks, so its centre is a mean and needn't be a level. Weight in a distant band can pull a mark far out, and the centre too.", "Densities of states are of both spins, and are converged to about 5%, except beside narrow peaks and in dips. Those at the Fermi level are averaged over about 0.1 eV, so beside a steep edge they take in its tail.", "The rest of the states lies in shells that aren't named, such as most elements' outer s, or in no orbital, as between the atoms. Most metals' empty p shells aren't projected on, so their neighbours' counts and shares take in part of that weight.", "The d shell of Sc is wide enough to take in part of the neighbours' states, so its weight in the filled states and at the Fermi level can be too high."], "structure": {"cell": {"a": 6.077, "b": 8.579, "c": 3.031}, "sites": [["Sc", "2a", 0, 0, 0], ["Ti", "2b", 0.5, 0, 0], ["Ti", "4f", 0.25, 0.25, 0.5], ["N", "4h", 0.2587, 0, 0.5], ["N", "4i", 0, 0.2541, 0]], "relaxed_in": "r²SCAN", "starting_structure": "a calculated one from the Alexandria database"}, "values": {"filled_shells": {"Sc 3d": {"electrons_per_atom": 1.6, "centre_eV": -4.44, "lower_mark_eV": -6.7, "upper_mark_eV": -0.8}, "Ti 3d": {"electrons_per_atom": 2.4, "centre_eV": -3.99, "lower_mark_eV": -6.5, "upper_mark_eV": -0.4}, "N 2p": {"electrons_per_atom": 4.2, "centre_eV": -5.14, "lower_mark_eV": -6.7, "upper_mark_eV": -3.5}}, "states_at_the_fermi_level_per_eV_per_atom": 0.38, "mean_states_per_eV_per_atom_in_ranges_from_the_fermi_level": {"−1.5 to 0 eV": 0.22, "−0.3 to 0 eV": 0.35, "0 to 0.3 eV": 0.4, "0 to 1.5 eV": 0.59}, "shares_at_the_fermi_level_percent": {"Ti 3d": 78, "N 2p": 13, "Sc 3d": 8, "the rest": 2}, "states_at_the_fermi_level_per_eV_per_atom_of_its_element": {"Sc 3d": 0.23, "Ti 3d": 0.79, "N 2p": 0.095}}, "ground_state": {"method": "r²SCAN", "program": "our DFT code", "energy_above_hull_meV_per_atom": 11, "magnetic_order": "none"}, "notes_on_the_results": {"notes": ["Within 1.5 eV of the Fermi level the density of states, per eV and atom and averaged over about 0.1 eV, is highest (0.97) at the upper end of that range. Within 1.5 eV of the Fermi level it is lowest (0.097) at the lower end of that range."]}, "run_times": {"this_property": ["Our DFT code, r²SCAN single point with density of states (8 atoms, 588 k-points, 3,718-point k-mesh for the density of states): 12 s on 16 vCPUs (AMD EPYC)."]}}